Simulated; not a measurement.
{"material": "amorphous SiO₂/largely crystalline HfO₂ with an oxide layer of 50% P and 50% Y", "family": "dipole layers between amorphous silica and largely crystalline hafnia", "design": {"dopant": "P", "codopant": "Y", "share": 50}, "added_cations_1e14_per_cm2": {"P": 3.63, "Y": 3.63}, "method": "Learned potentials made this structure. NEP89 quenched the two films, and PET-MAD relaxed them, and then, with every mass set to 25 u, melted the middle of the stack at 5000 K, held it at 3200 K for 4.5 ps, cooled it to 1400 K in 9 ps and then to 100 K, and relaxed it. r²SCAN at 500 eV (PAW, Γ point, dipole correction) then relaxed it for up to 12 steps, towards 0.12 eV/Å. Atoms tagged 0 stayed where the potentials put them, and those tagged 2 moved as one body. A threshold shift is the vacuum step of a blank, which is the same stack with a layer of HfO₂, less this stack's. In trials with P alone, no chain of bonds joined the silica to the hafnia in 3 of 16 cells. The shift of such a cell is that of two separate faces with the oxide between them, and not of a bonded gate stack.", "check_against_measurements": "This method missed its check: for six elements, differences between mean shifts were 0.32 V off, where 0.25 was allowed and predicting no change gives 0.44. That supports a large change's direction, and not its size. The other quantities are unchecked. No measured shift was compared for P. Measured with Y alone, in other stacks: −0.14 V for 0.1 nm of its oxide, and −0.22 V for 0.7 nm (Zheng et al., IEEE Transactions on Electron Devices, 2022).", "limits": "There is no silicon channel, gate metal or fixed charge, and the layer was put at the interface by hand. The potentials have no explicit long-range electrostatics. PET-MAD's energies favour large dipoles more than r²SCAN's do, so it probably exaggerates differences between layers. The slab's free faces can set its gap.", "note": "This is one small glass. Its step scatters by about 0.8 V from glass to glass, so only the mean of many is a prediction. A state's shares are as the DFT code divides it among the atoms, and another division would give other shares.", "caution": "Some of these results are doubtful; see the notes after them.", "zero_of_the_shifts": "The blank only adds HfO₂ to HfO₂, which should shift nothing, yet its vacuum step lies 0.26 ± 0.05 V from that of the stack with no layer, for an unknown cause. So the zero of these shifts is unsure by about that much, and those from the blank were mostly more negative than the measured ones.", "threshold_shift_of_all_cells_V": {"mean": -0.352, "standard_error": 0.103, "cells": 126, "mean_from_the_stack_with_no_layer": -0.091}, "r2SCAN": {"vacuum_step_hafnia_less_silica_eV": -2.29, "slab_gap_eV": 4.053, "highest_filled_state_shares": {"Si": 0.01, "O": 0.94, "Hf": 0.0, "P": 0.05, "Y": 0.0}, "lowest_empty_state_shares": {"Si": 0.0, "O": 0.4, "Hf": 0.6, "P": 0.0, "Y": 0.0}, "threshold_shift_V": 0.597, "largest_force_left_eV_per_angstrom": 0.112, "dopants": {"P": {"effective_coordination_number": 3.91, "oxygen_bond_angstrom": 1.536, "share_of_its_oxygens_on_Si": 0.25, "share_of_its_oxygens_on_Hf": 0.5}, "Y": {"effective_coordination_number": 5.34, "oxygen_bond_angstrom": 2.275, "share_of_its_oxygens_on_Si": 0.2, "share_of_its_oxygens_on_Hf": 0.7}}, "Si_O_Si_bridges": 42, "oxygens_on_one_Si": 12, "O_O_bonds": 0}, "structure_from_the_learned_potentials": {"cell_angstrom": [10.5, 10.5, 30.0], "elements": "Si O O O O O Si O O O O O Si Si O Si O O O Si O O O Si O Si Si Si O O Si Si O Si Si Si O O O Si Si O Si O O Si O O O O O Si O Si O O O O Si O Si O Si O O O O O O O O O O O O O O O Hf Hf O O O O O Hf Hf Hf Hf O O O O O O O Hf O Hf Hf O Hf O Hf Hf O O O O O Hf O O O O O O Hf O O O Hf O O Hf Hf O Hf O O Hf O Hf Hf O Hf O O O O O O Hf Hf O P Y O P O O O O O Y O O Y O O O P O Y P O O O", "tags": "110111110011111110000100100001110110001000001000001010101010001011100111111222121221212111212211212222212221112112122112121111122212212211122211111111111111111111111111", "positions_angstrom": [[10.229, 2.783, 11.458], [1.913, 7.24, 14.994], [5.498, 1.942, 7.86], [5.635, 8.322, 12.14], [8.933, 3.711, 11.073], [3.783, 7.67, 10.196], [2.614, 6.814, 9.484], [0.458, 4.98, 14.918], [8.62, 5.064, 6.76], [3.021, 6.167, 8.066], [5.145, 0.47, 15.733], [10.369, 5.834, 10.741], [4.966, 8.649, 10.674], [6.055, 2.663, 13.014], [6.022, 8.811, 14.916], [7.222, 5.293, 13.237], [5.522, 5.093, 16.656], [2.45, 4.68, 5.857], [6.457, 4.384, 8.089], [3.416, 8.642, 6.321], [3.221, 0.674, 7.5], [8.186, 5.77, 9.361], [1.993, 8.897, 7.117], [6.089, 3.212, 7.037], [1.553, 6.081, 12.762], [8.752, 9.887, 7.382], [2.376, 6.126, 6.551], [6.188, 8.374, 7.872], [5.011, 3.895, 6.034], [3.661, 1.777, 9.982], [1.218, 5.273, 11.424], [4.048, 1.091, 11.422], [9.232, 0.253, 6.082], [8.858, 5.314, 10.749], [0.827, 6.333, 14.167], [0.744, 7.982, 7.643], [3.233, 3.182, 7.852], [9.786, 8.64, 7.554], [1.238, 7.641, 9.171], [7.53, 5.58, 7.876], [8.826, 3.444, 6.661], [0.48, 1.343, 7.7], [0.002, 1.269, 6.14], [3.533, 9.895, 5.29], [2.427, 5.526, 10.424], [3.462, 3.5, 6.253], [7.404, 2.807, 6.19], [4.726, 8.61, 7.254], [8.807, 0.345, 8.701], [3.287, 2.171, 5.346], [6.38, 6.554, 13.858], [3.953, 1.818, 8.401], [6.31, 4.174, 12.482], [2.821, 0.724, 5.893], [10.026, 1.943, 12.797], [9.991, 2.781, 5.733], [5.482, 1.772, 11.83], [9.069, 2.975, 8.203], [6.517, 8.106, 13.457], [6.768, 6.92, 7.454], [9.789, 1.638, 8.76], [0.836, 6.633, 6.713], [1.734, 7.221, 16.598], [7.237, 9.408, 7.208], [4.313, 10.079, 10.929], [10.427, 1.789, 10.211], [7.77, 4.569, 14.578], [3.229, 7.18, 5.64], [1.272, 0.677, 5.379], [8.118, 5.948, 12.063], [7.316, 1.922, 13.694], [6.089, 8.591, 9.492], [2.125, 5.728, 17.155], [9.747, 2.721, 18.465], [0.849, 1.877, 20.712], [10.076, 5.374, 24.66], [2.019, 5.38, 24.7], [7.587, 3.631, 22.892], [8.733, 1.414, 17.425], [0.871, 0.124, 24.28], [9.187, 10.373, 18.705], [10.114, 3.623, 22.703], [2.021, 8.873, 24.7], [9.326, 7.558, 18.842], [4.821, 5.386, 24.641], [10.463, 0.086, 20.415], [3.452, 8.878, 23.165], [10.279, 3.513, 20.275], [2.901, 5.407, 19.063], [3.764, 8.87, 21.001], [4.822, 1.885, 24.643], [6.26, 5.423, 20.932], [10.113, 7.125, 22.704], [4.862, 7.13, 22.683], [1.032, 8.961, 20.833], [0.096, 7.482, 16.768], [8.704, 5.381, 23.188], [1.386, 4.007, 19.205], [8.704, 1.881, 23.187], [0.872, 7.126, 24.282], [7.59, 7.133, 22.892], [6.112, 0.134, 24.275], [4.821, 8.883, 24.639], [2.526, 8.918, 19.285], [0.873, 3.625, 24.282], [2.333, 0.126, 22.882], [4.861, 3.629, 22.687], [2.536, 8.398, 17.308], [8.097, 7.173, 16.7], [3.689, 5.388, 21.008], [6.114, 3.632, 24.275], [1.349, 0.033, 18.935], [6.286, 9.033, 20.748], [7.261, 5.383, 24.704], [3.767, 1.853, 20.974], [2.336, 3.629, 22.885], [10.077, 8.882, 24.659], [7.712, 9.001, 19.329], [6.764, 7.27, 19.065], [2.023, 1.875, 24.699], [3.915, 10.49, 18.967], [6.114, 7.133, 24.272], [9.61, 5.352, 20.888], [1.57, 6.891, 19.624], [5.339, 7.125, 20.595], [6.423, 3.71, 15.763], [7.143, 2.445, 17.018], [3.453, 1.878, 23.168], [7.264, 1.885, 24.71], [7.586, 0.135, 22.893], [5.215, 3.803, 20.66], [7.261, 8.884, 24.705], [3.452, 5.38, 23.167], [4.966, 0.129, 20.628], [2.333, 7.128, 22.88], [8.704, 8.884, 23.186], [8.964, 8.89, 20.963], [8.736, 1.801, 20.877], [8.003, 8.677, 13.241], [4.86, 0.131, 22.686], [10.081, 1.875, 24.656], [10.112, 0.122, 22.7], [10.376, 7.22, 20.615], [9.051, 1.071, 14.196], [9.969, 7.277, 13.94], [7.297, 1.916, 20.266], [5.843, 7.093, 17.153], [1.045, 3.692, 11.687], [9.36, 6.807, 17.437], [7.091, 3.248, 19.601], [9.968, 9.789, 14.089], [7.721, 0.09, 15.734], [6.328, 9.372, 17.338], [6.915, 0.686, 19.394], [3.398, 1.571, 14.907], [10.1, 8.675, 11.789], [5.072, 2.927, 14.366], [2.587, 1.904, 19.007], [4.21, 7.034, 18.884], [9.613, 5.34, 17.651], [3.156, 1.212, 12.756], [6.3, 10.022, 15.944], [6.243, 1.855, 21.372], [0.626, 3.875, 16.724], [9.612, 8.591, 13.157], [4.104, 3.744, 18.984], [9.821, 1.9, 15.825], [2.33, 2.376, 16.613]]}, "structure_after_r2SCAN": {"cell_angstrom": [10.5, 10.5, 30.0], "elements": "Si O O O O O Si O O O O O Si Si O Si O O O Si O O O Si O Si Si Si O O Si Si O Si Si Si O O O Si Si O Si O O Si O O O O O Si O Si O O O O Si O Si O Si O O O O O O O O O O O O O O O Hf Hf O O O O O Hf Hf Hf Hf O O O O O O O Hf O Hf Hf O Hf O Hf Hf O O O O O Hf O O O O O O Hf O O O Hf O O Hf Hf O Hf O O Hf O Hf Hf O Hf O O O O O O Hf Hf O P Y O P O O O O O Y O O Y O O O P O Y P O O O", "tags": "110111110011111110000100100001110110001000001000001010101010001011100111111222121221212111212211212222212221112112122112121111122212212211122211111111111111111111111111", "positions_angstrom": [[10.165, 2.738, 11.467], [1.663, 7.248, 14.917], [5.498, 1.942, 7.86], [5.473, 8.408, 12.114], [8.877, 3.667, 11.071], [3.743, 7.511, 10.245], [2.556, 6.741, 9.482], [0.258, 4.94, 14.77], [8.62, 5.064, 6.76], [3.021, 6.167, 8.066], [4.894, 0.331, 15.599], [10.285, 5.811, 10.865], [4.841, 8.618, 10.621], [5.894, 2.52, 12.94], [5.777, 8.644, 14.889], [6.967, 5.181, 13.112], [5.211, 5.018, 16.55], [2.45, 4.68, 5.857], [6.457, 4.384, 8.089], [3.416, 8.642, 6.321], [3.221, 0.674, 7.5], [8.201, 5.759, 9.346], [1.993, 8.897, 7.117], [6.089, 3.212, 7.037], [1.596, 6.013, 12.731], [8.752, 9.887, 7.382], [2.376, 6.126, 6.551], [6.188, 8.374, 7.872], [5.011, 3.895, 6.034], [3.61, 1.8, 9.969], [1.166, 5.2, 11.419], [3.878, 0.987, 11.358], [9.232, 0.253, 6.082], [8.785, 5.271, 10.755], [0.695, 6.28, 14.031], [0.744, 7.982, 7.643], [3.233, 3.182, 7.852], [9.786, 8.64, 7.554], [1.207, 7.61, 9.177], [7.53, 5.58, 7.876], [8.826, 3.444, 6.661], [0.48, 1.343, 7.7], [0.002, 1.269, 6.14], [3.533, 9.895, 5.29], [2.306, 5.405, 10.338], [3.462, 3.5, 6.253], [7.404, 2.807, 6.19], [4.726, 8.61, 7.254], [8.807, 0.345, 8.701], [3.287, 2.171, 5.346], [6.048, 6.419, 13.675], [3.953, 1.818, 8.401], [6.11, 4.02, 12.356], [2.821, 0.724, 5.893], [9.924, 1.873, 12.785], [9.991, 2.781, 5.733], [5.348, 1.524, 11.837], [9.069, 2.975, 8.203], [6.284, 7.986, 13.412], [6.768, 6.92, 7.454], [9.789, 1.638, 8.76], [0.836, 6.633, 6.713], [1.367, 7.199, 16.497], [7.237, 9.408, 7.208], [4.048, 9.995, 10.769], [10.418, 1.771, 10.216], [7.518, 4.511, 14.481], [3.229, 7.18, 5.64], [1.272, 0.677, 5.379], [7.904, 5.86, 11.995], [7.191, 1.841, 13.602], [6.015, 8.582, 9.491], [1.776, 5.714, 17.046], [9.418, 2.659, 18.332], [0.48, 1.869, 20.593], [9.72, 5.353, 24.52], [1.663, 5.359, 24.559], [7.231, 3.611, 22.751], [8.454, 1.333, 17.288], [0.515, 0.104, 24.139], [8.85, 10.309, 18.586], [9.757, 3.603, 22.562], [1.664, 8.853, 24.559], [8.974, 7.497, 18.679], [4.465, 5.365, 24.5], [10.106, 0.075, 20.288], [3.095, 8.858, 23.024], [9.925, 3.492, 20.117], [2.55, 5.387, 18.94], [3.416, 8.854, 20.87], [4.466, 1.864, 24.502], [5.91, 5.406, 20.81], [9.757, 7.105, 22.563], [4.506, 7.11, 22.542], [0.667, 8.941, 20.698], [-0.278, 7.413, 16.587], [8.348, 5.361, 23.047], [1.039, 3.978, 19.054], [8.348, 1.861, 23.046], [0.515, 7.106, 24.141], [7.233, 7.113, 22.751], [5.756, 0.113, 24.134], [4.465, 8.862, 24.498], [2.154, 8.915, 19.18], [0.517, 3.605, 24.141], [1.977, 0.105, 22.741], [4.505, 3.608, 22.546], [2.108, 8.393, 17.232], [7.738, 7.042, 16.546], [3.342, 5.373, 20.876], [5.758, 3.612, 24.134], [0.994, 0.035, 18.82], [5.935, 9.014, 20.606], [6.905, 5.363, 24.564], [3.412, 1.824, 20.834], [1.98, 3.608, 22.744], [9.72, 8.861, 24.518], [7.354, 8.961, 19.19], [6.422, 7.22, 18.946], [1.667, 1.854, 24.558], [3.568, 10.459, 18.834], [5.758, 7.113, 24.131], [9.248, 5.329, 20.752], [1.215, 6.849, 19.53], [4.986, 7.104, 20.455], [6.176, 3.666, 15.671], [6.866, 2.358, 16.889], [3.096, 1.858, 23.027], [6.908, 1.864, 24.569], [7.229, 0.114, 22.752], [4.872, 3.787, 20.525], [6.905, 8.864, 24.564], [3.096, 5.36, 23.026], [4.62, 0.114, 20.488], [1.977, 7.108, 22.739], [8.347, 8.864, 23.045], [8.608, 8.85, 20.828], [8.371, 1.773, 20.736], [7.795, 8.501, 13.321], [4.504, 0.111, 22.545], [9.725, 1.855, 24.515], [9.756, 0.101, 22.56], [10.007, 7.19, 20.473], [8.882, 0.947, 14.087], [9.85, 7.169, 13.666], [6.94, 1.901, 20.119], [5.506, 7.018, 17.033], [0.978, 3.635, 11.74], [9.01, 6.723, 17.287], [6.751, 3.239, 19.464], [9.804, 9.668, 13.908], [7.472, -0.028, 15.603], [6.084, 9.311, 17.257], [6.568, 0.676, 19.247], [3.159, 1.498, 14.807], [9.642, 8.642, 11.569], [4.899, 2.803, 14.281], [2.241, 1.891, 18.866], [3.865, 7.006, 18.735], [9.304, 5.264, 17.507], [2.955, 1.13, 12.67], [6.06, 9.911, 15.841], [5.89, 1.841, 21.227], [0.349, 3.814, 16.569], [9.362, 8.49, 12.989], [3.756, 3.728, 18.861], [9.592, 1.786, 15.723], [2.06, 2.337, 16.501]]}, "notes_on_the_results": {"known_limit": "The melt's height was fixed by an assumed volume for each oxide, mostly near its crystal's, so the added thickness largely repeats that input, and says little about which volumes suit a glass. Also, the blank's own HfO₂ opens about two Si–O–Si bridges a cell, and leaves about four more oxygens on one Si, so a gain in bridges against the blank needn't mean that a layer makes any. "}, "run_times": ["melt and quench of 2 cells with the learned potential PET-MAD, 64 runs (168 atoms): 2,067 to 4,628 s each on 4 vCPUs (AMD EPYC, Intel Xeon).", "r²SCAN relaxation, 128 runs (168 atoms): 126 to 1,154 s each on 16 vCPUs (AMD EPYC, Intel Xeon).", "HSE06 single point, 4 runs (168 atoms): 426 to 1,003 s each on 16 vCPUs (AMD EPYC, Intel Xeon)."]}